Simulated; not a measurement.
{"formula": "ZrNbMo2", "space_group": "P4/mmm", "property": "plasma frequency and Fermi velocity", "method": {"name": "r²SCAN", "program": "The DFT code and BoltzTraP2 26.3.1", "known_error": "In our tests on 28 metals, its plasma frequencies missed the measured ones by 13% in the median and were mostly too high, most of all in the magnets Fe and FeSn, at 1.7 and 2.6 times the measured."}, "notes": ["BoltzTraP2 interpolated the bands from 660 irreducible k-points. The sums over the Fermi surface are at 300 K, without spin–orbit coupling. The plasma frequency is Drude's, unscreened. All electrons are taken to have one mean free path λ, which isn't calculated. Correlations that make electrons heavier are left out."], "structure": {"cell": {"a": 3.256, "c": 6.636}, "sites": [["Zr", "1a", 0, 0, 0], ["Nb", "1b", 0, 0, 0.5], ["Mo", "2h", 0.5, 0.5, 0.2638]], "relaxed_in": "r²SCAN", "starting_structure": "a calculated one from the Alexandria database"}, "values": {"plasma_frequency_eV": 7.37, "rms_fermi_velocity_1e5_m_per_s": 5.84, "resistivity_times_mean_free_path_1e-16_ohm_m2": 5.91, "lowest_plasma_frequency_eV": 7.29, "highest_plasma_frequency_eV": 7.42, "resistivity_times_mean_free_path_along_best_axis_1e-16_ohm_m2": 5.87, "resistivity_times_mean_free_path_along_worst_axis_1e-16_ohm_m2": 6.0}, "ground_state": {"method": "r²SCAN", "program": "dft", "energy_above_hull_meV_per_atom": 109, "magnetic_order": "none"}, "notes_on_the_results": {"notes": ["The plasma frequency is 7.42 eV in the ab plane and 7.29 along c, with a root mean square of 7.37. On their own k-mesh, these sums have 1.07 states per eV and atom at the Fermi level.", "The resistivity times λ is 5.87 × 10⁻¹⁶ Ω m² in the ab plane and 6.00 along c, with a harmonic mean of 5.91."]}, "run_times": {"this_property": ["r²SCAN single point with band energies, 5 runs (4 atoms, 576 k-points): from 6 s (bands at 108 k-points) to 22 s (bands at 660 k-points) on 4 vCPUs, summing to 53 s.", "BoltzTraP2, band interpolation and Boltzmann transport, 3 runs (4 atoms, 6 bands): from 10 s (108 irreducible k-points) to 14 s (660 irreducible k-points) on 4 vCPUs (AMD EPYC), summing to 34 s.", "Together these used 5.8 vCPU-minutes."]}}